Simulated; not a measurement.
{"series": "XPS lines: one dangling bond's passivants (at H127, a dangling bond on Si, backed by three O) in a stack of SiO₂ on Si(110), by the passivant", "what_changes": "the passivant. The atom with the hole differs too, as each member says", "about": "These values are gathered from the members' own records, and the series may have further members that aren't given here. A pair of members is compared in the methods that have both. The methods disagree on it if two put it in opposite orders, each by more than any stated margin, and it's otherwise too close to tell if one is within that margin. Signs are counted likewise. A percentage is null where the mean size is within the margin. Agreement between methods doesn't show that they're right.", "quantities": [{"quantity": "the change that the defect makes in an atom's O 1s binding energy, in eV, with the defect in charge 0", "methods_and_checks": ["XPS binding energies by ΔSCF in VASP 6.6.1, with plane waves to 420 eV and PAW potentials, in the screened hybrid HSE06, the meta-GGA r²SCAN and the GGA PBEsol, each self-consistent. A binding energy is the total energy with one core electron taken from one atom, less the ground state's, with the atoms held. The valence electrons relax about the hole. The hole is spherical and has no spin, and the other core electrons are frozen, so there are no multiplets, spin–orbit splittings, satellites or widths. The structures were relaxed beforehand in our DFT code's HSE06. The runs have the one k-point (¼, ¼, ¼). The electron leaves the cell, and the hole's periodic images are removed by this study's own solution of Komsa and Pasquarello's model, with the layers' calculated optical permittivities. That leaves a lone hole at its nearest interface, with the thick layer on each side going on for ever, and with any layer of under 8.5 Å between them as it is. No layer has free carriers. The defect has the lowest form that a search found near its site, from starts that were built by rule or proposed by learned potentials. It's named as it was built, and its bonds show what it became. Only a few of the added and near atoms have a hole. Most near ones were picked for a bond to an added atom or for the largest change of their potential in our DFT code, so they aren't typical. Each charge has the spin that a search for lower electronic states found in our DFT code, and keeps it with the hole. Of the charges that stayed at the defect, those given are up to three that HSE06 has lowest as the Fermi level crosses the gap of Si, with the one at its top, and the neutral one of a bare O vacancy. None under −4 was tried, and those over +4 only for some impurities and added protons. The defect's own images are removed by that model too, with static permittivities, and its cell is lined up with the clean stack at the far atoms. Each binding energy is calculated as a difference from the same line in a gas, and put on an absolute scale by the measured O 1s at 539.9 eV in H₂O (as given in Huang, J. Chem. Theory Comput., 20, 7990, 2024). A shift uses no measured value. The valence edge of Si is its bulk's, at the layer's middle in the clean stack, in each functional's own bands, and a crystal's includes spin–orbit coupling. Its distance from this cell's last filled level is our DFT code's, with r²SCAN's for PBEsol. A measurement from the Fermi level is higher by that level's height over the edge. Against measurements, this study's HSE06 values (r²SCAN's at metals) were off on average by 0.32 eV (28.4%) in 55 shifts of atoms at interfaces or defects (with the right sign in 50 of the 51 of 0.3 eV or more), 0.33 eV (12.1%) in 16 shifts between layers (with the right sign in 16 of the 16 of 0.3 eV or more) and 0.42 eV (42% of a typical shift of 1 eV) in 38 lines counted from another element's or from a metal's Fermi level. Our marks are 25% with nine right signs in ten for each of the first two groups, and 0.5 eV for the third. By those, the first misses. Without GeO₂'s values, whose miss led us to change Ge's PAW file, the first group was 0.29 eV (26.6%) off, and the first misses. 49 more measured values have no calculated one. A measured peak's assignment to a bonding is itself often inferred, and some were measured on another shell, as Ga's and Ge's 3d. Of the shifts in the first two groups, O's 12 were 0.50 eV (32.1%) off. As a test of the frozen core, HSE06's shifts between gas molecules were set against all-electron ΔSCF in PySCF: O 1s was, on average over 15 shifts, 0.02 eV (1%) off. Each value is one atom's, in one small model, and atoms of one bonding differ by a few tenths of an eV in a glass. The core is frozen but for the hole."], "members": [{"member": "a dangling bond on Si, backed by three O, with B in place of the Si (built at H127 and Si126), 4.1 Å into the amorphous SiO₂ from interface 2: O204, bonded to the added B, with bonds to one B and one Si", "HSE06": 0.3, "r²SCAN": 0.29, "PBEsol": 0.3}, {"member": "a dangling bond on Si, backed by three O, with B in place of the Si (built at H127 and Si126), 4.1 Å into the amorphous SiO₂ from interface 2: O208, bonded to the added B, with bonds to one B and one Si", "HSE06": 0.26, "r²SCAN": 0.24, "PBEsol": 0.24}, {"member": "a dangling bond on Si, backed by three O, with Cl (built at H127), 4.6 Å into the amorphous SiO₂ from interface 2: O204, 2.2 Å from the defect's centre, with bonds to two Si", "HSE06": 0.2, "r²SCAN": 0.19, "PBEsol": 0.18}, {"member": "a dangling bond on Si, backed by three O, with F (built at H127), 4.6 Å into the amorphous SiO₂ from interface 2: O204, 2.0 Å from the defect's centre, with bonds to two Si", "HSE06": 0.31, "r²SCAN": 0.29, "PBEsol": 0.29}, {"member": "a dangling bond on Si, backed by three O, with OH (built at H127), 4.5 Å into the amorphous SiO₂ from interface 2: O164, 2.7 Å from the defect's centre, with bonds to two Si", "HSE06": 0.36, "r²SCAN": 0.36, "PBEsol": 0.37}, {"member": "a dangling bond on Si, backed by three O, with P in place of the Si (built at H127 and Si126), 4.3 Å into the amorphous SiO₂ from interface 2: O172, bonded to the added P, with bonds to one P and one Si", "HSE06": -0.01, "r²SCAN": 0.0, "PBEsol": 0.01}, {"member": "a dangling bond on Si, backed by three O, with P in place of the Si (built at H127 and Si126), 4.3 Å into the amorphous SiO₂ from interface 2: O208, bonded to the added P, with bonds to one P and one Si", "HSE06": 0.02, "r²SCAN": 0.04, "PBEsol": 0.04}], "agreement": {"margin": 0.1, "all methods": {"on_each_member's_sign": {"agree": 5, "disagree": 0, "too_close_to_tell": 2}, "on_each_pair's_order": {"agree": 11, "disagree": 0, "too_close_to_tell": 10}}, "r²SCAN against HSE06": {"on_each_member's_sign": {"agree": 5, "disagree": 0, "too_close_to_tell": 2}, "on_each_pair's_order": {"agree": 11, "disagree": 0, "too_close_to_tell": 10}, "mean_difference": -0.00429, "mean_absolute_difference_as_percent_of_the_mean_size": 6.2, "mean_absolute_difference_in_changes_between_members_as_percent_of_their_mean_size": 10.6}, "PBEsol against HSE06": {"on_each_member's_sign": {"agree": 5, "disagree": 0, "too_close_to_tell": 2}, "on_each_pair's_order": {"agree": 12, "disagree": 0, "too_close_to_tell": 9}, "mean_difference": -0.00143, "mean_absolute_difference_as_percent_of_the_mean_size": 7.5, "mean_absolute_difference_in_changes_between_members_as_percent_of_their_mean_size": 12.8}}}, {"quantity": "the change that the defect makes in an atom's Si 2p binding energy, in eV, with the defect in charge 0", "methods_and_checks": ["XPS binding energies by ΔSCF in VASP 6.6.1, with plane waves to 420 eV and PAW potentials, in the screened hybrid HSE06, the meta-GGA r²SCAN and the GGA PBEsol, each self-consistent. A binding energy is the total energy with one core electron taken from one atom, less the ground state's, with the atoms held. The valence electrons relax about the hole. The hole is spherical and has no spin, and the other core electrons are frozen, so there are no multiplets, spin–orbit splittings, satellites or widths. The structures were relaxed beforehand in our DFT code's HSE06. The runs have the one k-point (¼, ¼, ¼). The electron leaves the cell, and the hole's periodic images are removed by this study's own solution of Komsa and Pasquarello's model, with the layers' calculated optical permittivities. That leaves a lone hole at its nearest interface, with the thick layer on each side going on for ever, and with any layer of under 8.5 Å between them as it is. No layer has free carriers. The defect has the lowest form that a search found near its site, from starts that were built by rule or proposed by learned potentials. It's named as it was built, and its bonds show what it became. Only a few of the added and near atoms have a hole. Most near ones were picked for a bond to an added atom or for the largest change of their potential in our DFT code, so they aren't typical. Each charge has the spin that a search for lower electronic states found in our DFT code, and keeps it with the hole. Of the charges that stayed at the defect, those given are up to three that HSE06 has lowest as the Fermi level crosses the gap of Si, with the one at its top, and the neutral one of a bare O vacancy. None under −4 was tried, and those over +4 only for some impurities and added protons. The defect's own images are removed by that model too, with static permittivities, and its cell is lined up with the clean stack at the far atoms. Each binding energy is calculated as a difference from the same line in a gas, and put on an absolute scale by the measured Si 2p at 107.3 eV in SiH₄ (as given in Ozaki, arXiv:1607.05544, 2016). A shift uses no measured value. The valence edge of Si is its bulk's, at the layer's middle in the clean stack, in each functional's own bands, and a crystal's includes spin–orbit coupling. Its distance from this cell's last filled level is our DFT code's, with r²SCAN's for PBEsol. A measurement from the Fermi level is higher by that level's height over the edge. Against measurements, this study's HSE06 values (r²SCAN's at metals) were off on average by 0.32 eV (28.4%) in 55 shifts of atoms at interfaces or defects (with the right sign in 50 of the 51 of 0.3 eV or more), 0.33 eV (12.1%) in 16 shifts between layers (with the right sign in 16 of the 16 of 0.3 eV or more) and 0.42 eV (42% of a typical shift of 1 eV) in 38 lines counted from another element's or from a metal's Fermi level. Our marks are 25% with nine right signs in ten for each of the first two groups, and 0.5 eV for the third. By those, the first misses. Without GeO₂'s values, whose miss led us to change Ge's PAW file, the first group was 0.29 eV (26.6%) off, and the first misses. 49 more measured values have no calculated one. A measured peak's assignment to a bonding is itself often inferred, and some were measured on another shell, as Ga's and Ge's 3d. Of the shifts in the first two groups, Si's 36 were 0.20 eV (10.8%) off. As a test of the frozen core, HSE06's shifts between gas molecules were set against all-electron ΔSCF in PySCF: Si 2p was, on average over 5 shifts, 0.26 eV (12%) too large. Each value is one atom's, in one small model, and atoms of one bonding differ by a few tenths of an eV in a glass. The core is frozen but for the hole."], "members": [{"member": "a dangling bond on Si, backed by three O, with Cl (built at H127), 4.6 Å into the amorphous SiO₂ from interface 2: Si126, bonded to the added Cl, with bonds to three O and one Cl", "HSE06": 0.55, "r²SCAN": 0.55, "PBEsol": 0.49}, {"member": "a dangling bond on Si, backed by three O, with F (built at H127), 4.6 Å into the amorphous SiO₂ from interface 2: Si126, bonded to the added F, with bonds to three O and one F", "HSE06": 0.92, "r²SCAN": 0.91, "PBEsol": 0.84}, {"member": "a dangling bond on Si, backed by three O, with OH (built at H127), 4.5 Å into the amorphous SiO₂ from interface 2: Si126, bonded to the added O, with bonds to four O", "HSE06": 0.26, "r²SCAN": 0.26, "PBEsol": 0.22}], "agreement": {"margin": 0.1, "all methods": {"on_each_member's_sign": {"agree": 3, "disagree": 0}, "on_each_pair's_order": {"agree": 3, "disagree": 0}}, "r²SCAN against HSE06": {"on_each_member's_sign": {"agree": 3, "disagree": 0}, "on_each_pair's_order": {"agree": 3, "disagree": 0}, "mean_difference": -0.00333, "mean_absolute_difference_as_percent_of_the_mean_size": 0.6, "mean_absolute_difference_in_changes_between_members_as_percent_of_their_mean_size": 1.5}, "PBEsol against HSE06": {"on_each_member's_sign": {"agree": 3, "disagree": 0}, "on_each_pair's_order": {"agree": 3, "disagree": 0}, "mean_difference": -0.06, "mean_absolute_difference_as_percent_of_the_mean_size": 10.4, "mean_absolute_difference_in_changes_between_members_as_percent_of_their_mean_size": 6.1}}}]}